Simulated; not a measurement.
{"formula": "Sr2Pt4Zn5", "space_group": "Fmmm", "property": "electric field gradients and quadrupole couplings", "method": {"name": "r²SCAN", "program": "dft", "known_error": "These runs use's own PAW data, which differ from the ground state's."}, "notes": ["The gradients are for atoms at rest. Vzz is the tensor's principal value of largest size. A coupling is the size of eQVzz/h, for the isotope's tabulated quadrupole moment Q (Stone, IAEA, INDC(NDS)-0833, 2021). A site's number counts its element's sites in the structure's order.", "Spin–orbit coupling is left out, which can move the gradients at and beside Pt. In our tests it moved some heavy elements' by next to nothing, and Bi's in Bi₂Se₃ by over half.", "We haven't compared a gradient at Pt with measurement, so the known error doesn't cover it."], "caution": "Some of these results are doubtful; see the notes after them.", "structure": {"cell": {"a": 5.572, "b": 9.905, "c": 15.519}, "sites": [["Sr", "8i", 0, 0, 0.3501], ["Pt", "16m", 0, 0.1557, 0.1265], ["Zn", "4a", 0, 0, 0], ["Zn", "8e", 0.25, 0.25, 0], ["Zn", "8f", 0.25, 0.25, 0.25]], "relaxed_in": "r²SCAN", "starting_structure": "a calculated one from the Alexandria database"}, "values": {"sites": {"Sr": {"Vzz_1e21_V_per_m2": 9.82, "asymmetry": 0.24, "isotope": "87Sr", "quadrupole_coupling_size_MHz": 72.4, "highest_NQR_line_MHz": 12.0}, "Pt": {"Vzz_1e21_V_per_m2": -8.54, "asymmetry": 0.64, "Vzz_axis": "towards a neighbouring Zn"}, "Zn1": {"Vzz_1e21_V_per_m2": 11.2, "asymmetry": 0.3, "isotope": "67Zn", "quadrupole_coupling_size_MHz": 33.1, "highest_NQR_line_MHz": 9.76}, "Zn2": {"Vzz_1e21_V_per_m2": 9.28, "asymmetry": 0.03, "isotope": "67Zn", "quadrupole_coupling_size_MHz": 27.4, "highest_NQR_line_MHz": 8.21}, "Zn3": {"Vzz_1e21_V_per_m2": 6.26, "asymmetry": 0.51, "isotope": "67Zn", "quadrupole_coupling_size_MHz": 18.5, "highest_NQR_line_MHz": 5.29}}}, "ground_state": {"method": "r²SCAN", "program": "dft", "energy_above_hull_meV_per_atom": 49, "magnetic_order": "none"}, "notes_on_the_results": {"notes": ["By Löwdin's projections in the DFT code, Pt's d orbitals hold 9.34 electrons, and dxy + dx²−y² − (dxz + dyz)/2 − dz² is +0.02, with z along the axis of Vzz. These counts move charge from anions to cations, so they compare only between sites with like neighbours, and to about 0.03 electron. A positive imbalance makes Vzz more positive, but uneven p orbitals, which aren't counted, often outweigh it.", "The gradient at Pt is what is left of large parts that cancel.", "At Sr, Zn1, Zn2 and Zn3, a coarser mesh of k-points may change the gradient by up to a quarter, or by 0.04 × 10²¹ V/m² where it is small."]}, "run_times": {"this_property": ["r²SCAN single point with electric field gradients (11 atoms, 960 k-points): 2.4 min on 4 vCPUs (Intel Xeon).", "r²SCAN single point with electric field gradients on a coarser k-mesh as a check (11 atoms, 480 k-points): 32 s on 4 vCPUs (Intel Xeon).", "r²SCAN single point (11 atoms, 480 k-points): 16 s on 16 vCPUs (AMD EPYC).", "Together these used 16 vCPU-minutes."]}}